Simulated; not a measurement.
{"property": "adsorption energy", "adsorbate": "acetone", "adsorbate_name": "acetone", "adsorbate_formula": "C3H6O", "surface": "bare W(110)", "series": ["Adsorption of aldehydes and ketones on bare W(110), changing the groups on the carbonyl", "Adsorption of acetone on the close-packed faces of bare metals, changing the metal", "Adsorption of acetone on the metals, nitrides and oxides that meet in selective deposition, changing the surface"], "definition": "The energy of the slab with one adsorbate, less those of the relaxed clean slab and the free adsorbate, so that a negative one means binding. It has no zero-point, thermal or spin–orbit term.", "method": "Plane-wave PAW DFT, with a dipole correction and Gaussian smearing of 0.2 eV, extrapolated to none. r²SCAN+rVV10 relaxed the slabs at a cutoff of 570 eV with a Γ-centred 3×3 mesh. rev-vdW-DF2 and vdW-DF2 each relaxed the lowest structure and its references again, with no search of its own (so a looser form may be lower in it) and with the slab scaled to its own lattice, at 510 eV (570 for vdW-DF2). The free adsorbate is in a box, at Γ with 0.01 eV of smearing, relaxed from a conformer that the learned potential OrbMol chose. The DFT code's cutoffs are the middle of a smooth edge, and its single points have its search for lower electronic states. The slab's runs have no spin.", "slab": "The slab was cut from the bulk crystal, with 4 atomic layers. The lowest 2 are held at the bulk's places. Its cell has 64 W, and one adsorbate on one side, which is 0.88 per nm².", "search": "The learned potential PET-MAD with D3 and another learned potential proposed poses from 240 starts and 48 further moves. DFT took a few steps in 10 trials, and went on to relax 3. The search was for the whole molecule, and didn't look for its reactions, whose products may lie much lower. Starts were put in contact, so a barrier may lie between the gas and a structure here.", "known_errors": "Against 16 measured energies of NH₃ and small organic molecules on Cu, Ag, Au and Pt, r²SCAN+rVV10 failed our check. It missed them by 0.22 eV on average (31% of their mean), always binding too strongly, and changes between like cases by 0.22 eV (42%). The other methods' errors in the energies were 11% in rev-vdW-DF2, 34% in vdW-DF2 and 55% in RPBE (4 cases). Against the RPA on its own structures, on Cu, Ru, Mo and TiN, r²SCAN+rVV10 bound molecules more strongly by 0.42 eV on average (44%, in 38 cases), and atoms and radicals by 0.45 eV (12%, in 17). rev-vdW-DF2 did so by 21% and 13%. In 70 random cases, two searches that were at least as thorough as this one differed by over 0.05 eV in five (by up to 1.2 eV, or about 50%), and in a sixth only one of them found a minimum with the molecule whole. So a lower structure is missed in a few per cent or more. In 25 cases, 1.3 to 2 times the area moved the energy by 0.02 eV on average (1%), and 0.19 at most. On ten metallic faces two more held layers moved CO's and O's energies by 0.06 eV on average (2%), and by 0.13 at most.", "adsorption_energy_eV": {"r²SCAN+rVV10": -2.24, "rev-vdW-DF2": -1.96, "vdW-DF2": null}, "why_null": {"vdW-DF2": "It didn't keep this form in that functional. It is split into C3H6 (bonded to the surface's W) and O (bonded to the surface's W). Within the adsorbate 1 C–O bond opened."}, "agreement": "The 2 functionals agree on the sign. They span 0.28 eV, or 13% of r²SCAN+rVV10's value.", "log10_of_the_desorption_rate_per_s": {"about": "Only an estimate, which takes the binding energy for the barrier. Its prefactor of 1e16 per second is assumed, and could be off by two or three powers of ten. Each 0.1 eV of error in the energy is about another, and r²SCAN+rVV10 mostly binds too strongly, so the true rate is probably higher, and may lie outside the range. A reaction may come first.", "150 °C": {"r²SCAN+rVV10": -11, "range_over_the_functionals": [-11, -7]}, "300 °C": {"r²SCAN+rVV10": -4, "range_over_the_functionals": [-4, -1]}}, "in_r²SCAN+rVV10": {"geometry": {"about": "A bond here is a distance within 0.4 Å of the sum of two covalent radii, or 0.3 Å with H.", "binding": "1 of its C is bonded to 1 W of the surface; its O is bonded to 3 W of the surface; 1 of its H is bonded to 1 W of the surface.", "bonds_to_the_surface": {"adsorbate C (which had bonds to 2 C and 1 O) to surface W": {"ang": [2.17], "bond_index_ICOBI": [0.58]}, "adsorbate O (which had bonds to 1 C) to surface W": {"ang": [2.12, 2.12, 2.34], "bond_index_ICOBI": [0.39, 0.41, 0.2]}, "adsorbate H (which had bonds to 1 C) to surface W": {"ang": [2.19], "bond_index_ICOBI": [0.05]}}, "height_of_its_lowest_O_over_the_outermost_W_ang": 1.42, "its_most_changed_bonds_free_and_adsorbed_ang": {"C–O": [[1.21, 1.503]], "C–H": [[1.087, 1.116], [1.092, 1.098], [1.087, 1.092], [1.093, 1.098]]}, "angles_free_and_adsorbed_deg": {"at its bonded C": [[116.2, 121.9, 121.9], [109.0, 109.1, 111.4]]}, "largest_move_in_the_slab_but_for_H_ang": {"W": 0.12}, "shortest_distance_to_its_periodic_images_ang": 6.74}, "parts_of_the_energy_eV": {"straining_the_slab": 0.21, "straining_the_adsorbate": 3.08, "joining_the_two_in_those_shapes": -5.53}, "rVV10's_term_within_the_whole_eV": -0.46, "bader_charges_e": {"net_on_the_adsorbate's_atoms": -0.99, "at_its_closest_bonds_before_and_after": {"adsorbate C (which had bonds to 2 C and 1 O)": [1.08, 0.08], "adsorbate O (which had bonds to 1 C)": [-1.19, -1.14], "adsorbate H (which had bonds to 1 C)": [0.03, -0.08], "surface W": [-0.06, 0.34]}}, "dipole_of_the_free_adsorbate_debye": 3.07, "work_function_clean_and_covered_eV": [4.99, 4.34], "d_band_centre_of_the_clean_site_from_the_fermi_level_eV": {"W": 0.0}, "other_relaxed_structures": [{"binding": "Its O is bonded to 2 W of the surface.", "closest_bonds": ["adsorbate O (which had bonds to 1 C) to surface W, 2.19 Å", "adsorbate O (which had bonds to 1 C) to surface W, 2.19 Å"], "energy_from_the_same_zero_eV": -1.46}], "structure": {"about": "In Å, from the slab's nearest atom, with z along the outward normal.", "cell_ang": [[10.951, 0.0, 0.0], [-3.65, 10.325, 0.0], [0.0, 0.0, 28.0]], "adsorbate": ["C 1.98 0.47 3.16", "C 2.40 -0.57 2.14", "C 3.08 -1.73 2.80", "O 1.19 -1.06 1.40", "H 1.43 0.00 3.99", "H 2.87 0.96 3.55", "H 1.34 1.23 2.71", "H 4.01 -1.41 3.26", "H 3.33 -2.59 2.13", "H 2.44 -2.19 3.57"], "nearest_atoms_of_the_slab": ["W 0.00 0.00 0.00", "W 0.98 -2.64 0.01", "W 2.83 -0.02 0.08", "W 3.77 -2.67 -0.01", "W 1.88 2.55 -0.04", "W 4.62 -5.21 -0.03", "W 1.87 -1.34 -2.18", "W -1.79 -2.62 -0.05", "W 1.87 -5.19 -0.03", "W -0.85 2.54 -0.03", "W 6.45 -2.61 -0.03", "W 5.54 -0.04 -0.04"]}}, "as_the_other_functionals_relaxed_it": {"rev-vdW-DF2": {"lattice_longer_by_percent": 0.3, "binding": "1 of its C is bonded to 1 W of the surface; its O is bonded to 3 W of the surface.", "bond_from_its_C_to_W_ang": 2.19}}, "orbital_levels_from_the_vacuum_eV": {"about": "An empty level within 1.2 eV of the vacuum is left out.", "r²SCAN+rVV10": {"free_adsorbate": {"highest_filled": -5.9, "lowest_empty": -1.28}}}, "runs_below": "They are those on the slab with its adsorbate, and any that ran out of memory. The references' had like inputs, and are left out with their warnings. The first steps were stopped after six on purpose, which the DFT code can call a failure.", "run_times": ["relaxations with a learned potential, and not DFT (74 atoms): 37 s on one shared H100.", "search for poses with the learned potential PET-MAD-S 1.6.0 and D3 (74 atoms): 1,000 s on 16 vCPUs (AMD EPYC).", "r²SCAN+rVV10 first steps from several poses in the DFT code, 3 runs (74 atoms): 962 to 2,133 s each on 8 vCPUs (AMD EPYC).", "r²SCAN+rVV10 relaxation, 2 runs (74 atoms): 735 to 880 s each on 8 vCPUs (AMD EPYC).", "run in the DFT code that needed more memory, 2 runs: 329 to 519 s each on 8 vCPUs (AMD EPYC).", "r²SCAN+rVV10 single point (74 atoms): 551 s on 16 vCPUs (AMD EPYC).", "r²SCAN+rVV10 single point (74 atoms): 486 s on 8 vCPUs (AMD EPYC).", "rev-vdW-DF2 relaxation (74 atoms): 471 s on 8 vCPUs (AMD EPYC).", "rev-vdW-DF2 single point (74 atoms): 116 s on 8 vCPUs (AMD EPYC).", "vdW-DF2 relaxation (74 atoms): 554 s on 8 vCPUs (AMD EPYC).", "vdW-DF2 single point (74 atoms): 76 s on 16 vCPUs (AMD EPYC)."]}